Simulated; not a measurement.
{"formula": "C40H24N6O8Zn2", "space_group": "P-1", "property": "relaxed structure and formation energy", "method": {"name": "r²SCAN+rVV10", "program": "dft", "known_error": "On molecular and organic crystals with hydrogen in our tests, none with a Hubbard U, it put 14 formation energies 0.1 eV per atom below their measured enthalpies, and made volumes 5% too small, on average. Its competing phases and elements may have used any of our builds. Put on one zero, their energies agreed within 0.13 meV per atom in nine of ten, but about one magnetic run in fifty ended in another state."}, "notes": ["The hull is built from a list of measured and predicted phases of these elements, in the same method. Most of those were relaxed by a learned potential and then loosely by DFT, which in a few left the potential's cell as it was.", "The formation energy leaves out zero-point energy, which matters with so much hydrogen.", "An organic compound can lie far above the hull and still keep, since its bonds change only over high barriers.", "The groups are judged by their atoms' distances, and leave out bonds to metals.", "A label such as N1 counts that element's sites, in the structure's order.", "The formation energy is relative to N₂ molecules, H₂ molecules, hcp Zn, graphite and O₂ molecules.", "Our list of phases has no other structure of this formula, so none was compared.", "The gap in r²SCAN+rVV10 is typically 20 to 30% too narrow, by our tests."], "structure": {"cell": {"a": 7.483, "b": 9.701, "c": 11.237, "alpha": 81.14, "beta": 79.43, "gamma": 76.04}, "sites": [["N", "2i", 0.1377, 0.1122, 0.4696], ["N", "2i", 0.3232, 0.4254, 0.4684], ["N", "2i", 0.3555, 0.8454, 0.8779], ["H", "2i", 0.0588, 0.6578, 0.7496], ["H", "2i", 0.0793, 0.1306, 0.6543], ["H", "2i", 0.1405, 0.635, 0.3639], ["H", "2i", 0.1682, 0.1146, 0.2833], ["H", "2i", 0.1935, 0.5833, 0.1196], ["H", "2i", 0.2509, 0.3252, 0.0908], ["H", "2i", 0.2769, 0.048, 0.7899], ["H", "2i", 0.2658, 0.4735, 0.7645], ["H", "2i", 0.3744, 0.9746, 0.5821], ["H", "2i", 0.3778, 0.867, 0.4229], ["H", "2i", 0.4424, 0.636, 0.9496], ["H", "2i", 0.4351, 0.4532, 0.2507], ["Zn", "2i", 0.2611, 0.9094, 0.0429], ["C", "2i", 0.0336, 0.356, 0.9841], ["C", "2i", 0.031, 0.6985, 0.6581], ["C", "2i", 0.0492, 0.1818, 0.565], ["C", "2i", 0.0711, 0.2007, 0.9701], ["C", "2i", 0.0758, 0.6875, 0.4443], ["C", "2i", 0.096, 0.1724, 0.3602], ["C", "2i", 0.1092, 0.5463, 0.0677], ["C", "2i", 0.1183, 0.6239, 0.559], ["C", "2i", 0.1421, 0.4032, 0.0512], ["C", "2i", 0.254, 0.4854, 0.5712], ["C", "2i", 0.3151, 0.4233, 0.6815], ["C", "2i", 0.3392, 0.9377, 0.7763], ["C", "2i", 0.397, 0.896, 0.6606], ["C", "2i", 0.4328, 0.707, 0.8658], ["C", "2i", 0.4599, 0.7566, 0.2039], ["C", "2i", 0.4474, 0.301, 0.4713], ["C", "2i", 0.4508, 0.2968, 0.6837], ["C", "2i", 0.485, 0.7691, 0.4222], ["C", "2i", 0.4825, 0.7534, 0.6479], ["C", "2i", 0.5007, 0.6585, 0.7538], ["O", "2i", 0.025, 0.8425, 0.0923], ["O", "2i", 0.2018, 0.1201, 0.0212], ["O", "2i", 0.3735, 0.8879, 0.1907], ["O", "2i", 0.4672, 0.6706, 0.1308]], "relaxed_in": "r²SCAN+rVV10", "before_relaxation": {"source": "a measured one from the Crystallography Open Database", "space_group": "P-1", "cell": {"a": 7.769, "b": 9.854, "c": 11.197, "alpha": 82.19, "beta": 80.79, "gamma": 73.98}, "sites": [["N", "2i", 0.1329, 0.1238, 0.4754], ["N", "2i", 0.3298, 0.4186, 0.4627], ["N", "2i", 0.3497, 0.8536, 0.8839], ["H", "2i", 0.0713, 0.6584, 0.7281], ["H", "2i", 0.0755, 0.1563, 0.6453], ["H", "2i", 0.1314, 0.6301, 0.3718], ["H", "2i", 0.1432, 0.1329, 0.3002], ["H", "2i", 0.1785, 0.5724, 0.1111], ["H", "2i", 0.2263, 0.335, 0.0894], ["H", "2i", 0.2844, 0.0369, 0.792], ["H", "2i", 0.2836, 0.4646, 0.7446], ["H", "2i", 0.3762, 0.966, 0.6008], ["H", "2i", 0.386, 0.8569, 0.429], ["H", "2i", 0.4415, 0.6512, 0.9381], ["H", "2i", 0.4492, 0.4285, 0.2458], ["Zn", "2i", 0.2471, 0.9128, 0.0513], ["C", "2i", 0.0274, 0.3577, 0.9883], ["C", "2i", 0.0415, 0.6923, 0.6504], ["C", "2i", 0.0479, 0.1956, 0.5681], ["C", "2i", 0.0569, 0.2032, 0.979], ["C", "2i", 0.0782, 0.6761, 0.4409], ["C", "2i", 0.0864, 0.181, 0.3677], ["C", "2i", 0.1066, 0.5436, 0.066], ["C", "2i", 0.1249, 0.6163, 0.5534], ["C", "2i", 0.1344, 0.4016, 0.0535], ["C", "2i", 0.2645, 0.4792, 0.5657], ["C", "2i", 0.3299, 0.4205, 0.6738], ["C", "2i", 0.3362, 0.9409, 0.784], ["C", "2i", 0.3935, 0.8999, 0.6683], ["C", "2i", 0.43, 0.7158, 0.8693], ["C", "2i", 0.448, 0.7572, 0.2106], ["C", "2i", 0.4562, 0.2961, 0.4651], ["C", "2i", 0.4644, 0.2958, 0.6757], ["C", "2i", 0.4729, 0.7704, 0.4289], ["C", "2i", 0.4771, 0.7591, 0.6545], ["C", "2i", 0.4944, 0.6673, 0.7594], ["O", "2i", 0.0344, 0.8346, 0.0872], ["O", "2i", 0.1754, 0.1205, 0.0362], ["O", "2i", 0.3596, 0.8858, 0.1988], ["O", "2i", 0.4575, 0.6731, 0.1372]]}}, "values": {"formation_energy_eV_per_atom": -0.202, "energy_above_hull_meV_per_atom": 209, "cohesive_energy_eV_per_atom": 5.44, "band_gap_eV": 2.91, "gap_is_direct": false, "least_direct_gap_eV": 3.01, "density_g_per_cm3": 1.82, "volume_Å3_per_atom": 9.66, "magnetic_order": "none", "covalent_groups_of_non_metals_per_formula_unit": {"C16H10N3O2": 2, "C8H4O4": 1}, "dimensions_of_bonding": 2, "is_polar": false, "nearest_neighbours_Å": {"H–C": 1.08, "C–O": 1.24, "N–C": 1.33, "C–C": 1.38, "Zn–O": 1.96}, "neighbours": {"N1 and N2": "2 C at 1.33 to 1.34 Å (117 to 120° apart)", "N3": "2 C at 1.34 Å (118° apart) and 1 Zn at 2.00 Å", "H1, H2, H3, H4, H5, H6, H7, H8, H9, H10, H11 and H12": "1 C at 1.08 to 1.09 Å", "Zn": "4 O (3 at 1.96 to 1.98 and 1 at 2.62 Å) and 1 N at 2.00 Å", "C1, C8, C17 and C19": "3 C at 1.39 to 1.50 Å", "C2, C5, C7, C9, C11, C13, C18 and C20": "1 H at 1.08 to 1.09 Å and 2 C at 1.38 to 1.40 Å (C–C–C 118 to 121°)", "C3, C6, C12 and C14": "1 H at 1.08 to 1.09 Å, 1 N at 1.34 Å and 1 C at 1.38 to 1.39 Å (N–C–C 122 to 124°)", "C4 and C15": "2 O at 1.24 to 1.28 Å (123 to 124° apart) and 1 C at 1.49 to 1.50 Å", "C10 and C16": "1 N at 1.33 Å and 2 C at 1.40 to 1.48 Å", "O1, O2 and O3": "1 C at 1.26 to 1.28 Å and 1 Zn at 1.96 to 1.98 Å (C–O–Zn 105 to 131°)", "O4": "1 C at 1.24 Å and 1 Zn at 2.62 Å (C–O–Zn 76°)"}, "shortest_distances_of_other_pairs_Å": {"Zn–C": 2.6}, "lowest_mixture_of_other_formulas": [{"formula": "C", "share_of_atoms": 0.481}, {"formula": "NH3·H2O", "space_group": "Pbca", "share_of_atoms": 0.263, "formation_energy_eV_per_atom": -0.675}, {"formula": "NH4CH2O2N", "space_group": "Ibam", "share_of_atoms": 0.206, "formation_energy_eV_per_atom": -0.731, "structure_is_from": "the Materials Project"}, {"formula": "ZnO", "space_group": "P6_3mc", "share_of_atoms": 0.05, "formation_energy_eV_per_atom": -1.665, "structure_is_from": "the Materials Project"}], "energy_above_that_mixture_meV_per_atom": 209}, "measured": ["Measured at an unlisted temperature: a = 7.769 Å, b = 9.854 Å, c = 11.197 Å, α = 82.19°, β = 80.79° and γ = 73.98° (Inorganica Chimica Acta, 2013; COD 1513180). The relaxed volume is 4.5% smaller. In the measured cell, the relaxed fractional coordinates put every atom within 0.29 Å of its measured place."], "notes_on_the_results": {"notes": ["DFT reaches this structure both by itself and after a learned potential has taken the relaxation's first steps. No distortion of lower symmetry was looked for, except any that an order of spins or orbitals brings, so the crystal may be unstable against one.", "The strongest bonds, judged by their lengths, form layers, and the shortest contact between those is H–H at 2.24 Å. Between atoms other than H it is C–O at 3.14 Å.", "No moments survive from a start with parallel spins.", "The band gap is indirect, from the zone-boundary point k = (0.5, 0.5, 0) to the zone-boundary point k = (0, 0.5, 0). The least direct gap lies at a point near k = (0.33, 0.42, 0.08). Here k is in the reciprocal axes of the conventional cell."]}, "run_times": {"relaxation_and_ground_state": ["The learned potential PET-MAD, first guess at the structure, which DFT may not use (80 atoms): 41 s on 4 vCPUs (Intel Xeon).", "r²SCAN+rVV10 single point, 2 runs (80 atoms, 12 k-points, spin-polarised): 13 to 18 s each on 16 vCPUs (AMD EPYC).", "r²SCAN+rVV10 relaxation, 5 runs (80 atoms): from 10 s (12 k-points, 2 steps) to 53 s (12 k-points, 17 steps) on 16 vCPUs (AMD EPYC), summing to 2.9 min.", "r²SCAN+rVV10 single point with band energies, 3 runs (80 atoms, 12 k-points): from 21 s (bands at 30 k-points) to 30 s (bands at 59 k-points) on 16 vCPUs (AMD EPYC), summing to 74 s.", "Together these used 76 vCPU-minutes."]}}